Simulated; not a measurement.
{"material": "amorphous SiO₂/largely crystalline HfO₂ with an oxide layer of 75% Gd and 25% Mg", "family": "dipole layers between amorphous silica and largely crystalline hafnia", "design": {"dopant": "Gd", "codopant": "Mg", "share": 25}, "added_cations_1e14_per_cm2": {"Gd": 5.44, "Mg": 1.81}, "method": "Learned potentials made this structure. NEP89 quenched the two films, and PET-MAD relaxed them, and then, with every mass set to 25 u, melted the middle of the stack at 5000 K, held it at 3200 K for 4.5 ps, cooled it to 1400 K in 9 ps and then to 100 K, and relaxed it. r²SCAN in VASP at 420 eV (PAW, Γ point, dipole correction) then relaxed it for up to 12 steps, towards 0.12 eV/Å. Atoms tagged 0 stayed where the potentials put them, and those tagged 2 moved as one body. A threshold shift is the vacuum step of a blank, which is the same stack with a layer of HfO₂, less this stack's. The learned potential is poor for open 4f shells, so it melted Y in place of Gd, and only the DFT relaxation tells the two apart. There Gd is trivalent, with its 4f electrons held in the core, so their levels are left out of the gap. Our DFT code has no PAW file of Eu, Gd or Yb with 4f in the core, so VASP calculated these cells. The undoped ones are our DFT code's.", "check_against_measurements": "This method missed its check: for six elements, differences between mean shifts were 0.32 V off, where 0.25 was allowed and predicting no change gives 0.44. That supports a large change's direction, and not its size. The other quantities are unchecked. Measured with Gd alone, in other stacks: about −0.35 V from a cap of unknown dose, though +0.11 V without the gate's silicon overlayer (Caraveo-Frescas et al., Applied Physics Letters, 2012).", "limits": "There is no silicon channel, gate metal or fixed charge, and the layer was put at the interface by hand. The potentials have no explicit long-range electrostatics. PET-MAD's energies favour large dipoles more than r²SCAN's do, so it probably exaggerates differences between layers. The slab's free faces can set its gap. The melt's height is fixed by an assumed volume for each oxide, which the added thickness mostly repeats.", "note": "This is one small glass. Its step scatters from glass to glass by 0.6 to 1.2 V, depending on the layer, so only the mean of many is a prediction. A state's shares are of its weight inside VASP's PAW spheres, and another division would give other shares.", "zero_of_the_shifts": "The blank only adds HfO₂ to HfO₂, which should shift nothing, yet its vacuum step lies 0.26 ± 0.05 V from that of the stack with no layer, for an unknown cause. So the zero of these shifts is unsure by about that much, and those from the blank were mostly more negative than the measured ones.", "threshold_shift_of_all_cells_V": {"mean": -0.456, "standard_error": 0.075, "cells": 126, "mean_from_the_stack_with_no_layer": -0.186}, "r2SCAN": {"vacuum_step_hafnia_less_silica_eV": -1.554, "slab_gap_eV": 4.019, "highest_filled_state_shares": {"O": 0.95, "Si": 0.01, "Hf": 0.01, "Gd": 0.03, "Mg": 0.0}, "lowest_empty_state_shares": {"O": 0.15, "Si": 0.0, "Hf": 0.82, "Gd": 0.03, "Mg": 0.0}, "threshold_shift_V": -0.342, "largest_force_left_eV_per_angstrom": 0.097, "dopants": {"Gd": {"effective_coordination_number": 5.51, "oxygen_bond_angstrom": 2.262, "share_of_its_oxygens_on_Si": 0.4, "share_of_its_oxygens_on_Hf": 0.72}, "Mg": {"effective_coordination_number": 4.36, "oxygen_bond_angstrom": 2.021, "share_of_its_oxygens_on_Si": 0.33, "share_of_its_oxygens_on_Hf": 0.78}}, "Si_O_Si_bridges": 42, "oxygens_on_one_Si": 12, "O_O_bonds": 0}, "structure_from_the_learned_potentials": {"cell_angstrom": [10.5, 10.5, 29.0], "elements": "O O O O Si Si O Si Si Si Si O O Si O O O O Si O O O Si O O O Si Si O Si Si Si Si O O O O Si O O O Si O Si O O O O Si O O O O O O Si Si O Si O O O O O Si O O O O Si O O Hf O O O O O O O O O O O O O O Hf O Hf O Hf O O Hf O O O O O Hf Hf O Hf O O O O O Hf O Hf Hf Hf O Hf O Hf O Hf O O O O O O Hf Hf Hf O Hf O O O Hf Hf Hf O O O O Hf Hf O Gd Mg O O O O O Gd O O O O Gd O Mg Gd Gd O Gd", "tags": "1110011010111111010010010010010001010111011110111000001101001110101001011121111211222112221122121211212122222221122212121212111222121121211211121111111111111111111", "positions_angstrom": [[0.174, 5.001, 13.621], [8.702, 7.977, 14.056], [2.178, 6.452, 12.765], [1.158, 9.436, 7.326], [10.282, 9.322, 8.132], [5.859, 5.444, 12.816], [5.015, 9.699, 12.455], [3.871, 9.848, 6.64], [1.576, 4.905, 12.843], [7.702, 5.45, 6.592], [4.234, 0.082, 9.455], [3.761, 7.2, 10.625], [1.213, 6.807, 10.387], [8.657, 9.256, 13.07], [5.859, 5.685, 15.929], [8.684, 2.525, 12.758], [6.388, 6.367, 6.392], [0.934, 0.68, 11.59], [8.786, 3.986, 8.985], [4.925, 8.612, 6.47], [10.204, 4.686, 9.384], [4.45, 1.598, 8.962], [5.206, 7.167, 7.153], [9.042, 0.88, 10.682], [5.641, 7.363, 8.718], [8.546, 9.056, 5.552], [4.687, 6.548, 15.23], [4.771, 2.083, 7.448], [7.656, 3.997, 5.857], [1.147, 5.216, 9.919], [1.164, 9.407, 5.714], [3.706, 4.853, 8.048], [9.131, 0.048, 5.955], [4.749, 4.993, 9.28], [3.899, 6.18, 7.113], [8.081, 3.329, 10.313], [9.299, 10.493, 7.585], [8.086, 2.033, 11.318], [7.973, 2.271, 15.262], [3.298, 6.334, 16.038], [9.624, 7.906, 7.672], [10.215, 10.326, 10.998], [2.269, 8.882, 12.116], [9.098, 1.732, 14.147], [5.649, 9.962, 9.965], [0.422, 7.996, 5.306], [3.231, 0.297, 10.657], [5.93, 5.954, 11.279], [5.054, 6.438, 9.981], [3.931, 3.467, 7.217], [6.352, 2.299, 7.316], [4.395, 0.877, 6.405], [0.125, 0.099, 5.249], [2.744, 9.601, 5.455], [7.453, 9.273, 11.979], [2.373, 0.054, 11.962], [9.46, 7.758, 6.036], [9.952, 9.176, 12.11], [7.792, 2.586, 6.663], [8.871, 6.288, 5.816], [7.321, 5.596, 13.478], [6.657, 1.283, 11.563], [4.692, 6.288, 13.608], [8.246, 1.367, 5.673], [6.179, 10.185, 11.516], [8.867, 2.793, 7.874], [1.51, 4.395, 11.283], [2.251, 5.004, 8.747], [7.91, 5.144, 8.197], [2.357, 7.38, 11.437], [3.472, 9.816, 8.228], [0.075, 9.492, 9.678], [3.593, 2.487, 18.188], [0.678, 5.761, 16.354], [1.475, 9.498, 23.749], [4.666, 7.529, 18.455], [9.783, 7.832, 16.914], [4.776, 4.621, 18.525], [8.743, 0.154, 13.901], [6.717, 6.0, 23.751], [2.525, 9.294, 20.128], [0.051, 2.424, 19.643], [1.789, 7.748, 21.932], [9.533, 9.503, 23.699], [9.529, 6.007, 23.706], [7.67, 2.532, 20.203], [2.995, 2.576, 16.227], [5.57, 0.75, 23.32], [4.32, 4.257, 21.739], [8.162, 6.004, 22.229], [7.787, 1.05, 18.131], [6.266, 7.857, 19.698], [4.32, 0.75, 21.734], [7.045, 4.252, 21.936], [9.537, 5.762, 17.474], [7.044, 0.752, 21.935], [2.51, 5.97, 20.096], [4.276, 6.01, 23.697], [6.741, 6.028, 20.337], [7.525, 7.541, 18.165], [5.574, 4.252, 23.323], [6.28, 0.738, 19.686], [7.044, 7.752, 21.938], [6.311, 4.188, 19.75], [1.793, 0.75, 21.932], [9.572, 0.752, 21.745], [9.531, 2.502, 23.7], [6.718, 9.502, 23.751], [1.79, 4.254, 21.926], [2.908, 9.5, 22.215], [4.276, 9.503, 23.689], [8.91, 2.68, 18.563], [3.538, 9.536, 18.258], [0.327, 0.75, 23.326], [9.571, 4.254, 21.746], [5.569, 7.751, 23.324], [5.14, 9.626, 19.693], [0.328, 4.251, 23.327], [8.444, 5.486, 15.742], [0.325, 7.749, 23.33], [0.059, 9.489, 19.386], [1.474, 5.997, 23.75], [7.497, 9.734, 16.31], [1.474, 2.504, 23.743], [7.837, 4.389, 18.411], [2.036, 7.718, 18.149], [6.942, 4.144, 15.137], [2.91, 6.002, 22.218], [8.16, 9.502, 22.228], [4.277, 2.502, 23.688], [1.184, 4.16, 19.79], [6.718, 2.501, 23.747], [2.53, 0.784, 18.421], [7.639, 9.497, 20.073], [8.162, 2.501, 22.226], [1.016, 7.829, 19.875], [2.909, 2.503, 22.214], [5.295, 0.682, 14.786], [2.618, 2.727, 20.119], [9.572, 7.749, 21.745], [2.907, 9.324, 16.281], [3.406, 5.988, 18.174], [6.499, 0.978, 16.267], [4.319, 7.75, 21.736], [8.773, 9.39, 18.141], [9.141, 6.057, 13.868], [5.618, 3.908, 13.433], [2.494, 3.958, 13.77], [2.875, 0.721, 13.331], [5.22, 2.398, 19.559], [5.086, 0.632, 17.723], [1.342, 7.764, 16.102], [2.205, 4.202, 18.081], [5.713, 2.958, 16.143], [10.068, 3.73, 17.352], [5.273, 8.054, 15.345], [4.058, 9.568, 14.307], [10.493, 5.982, 19.338], [1.192, 0.677, 19.903], [4.04, 2.483, 14.343], [1.122, 3.679, 15.676], [0.014, 2.07, 14.743], [7.359, 7.618, 15.883]]}, "structure_after_r2SCAN": {"cell_angstrom": [10.5, 10.5, 29.0], "elements": "O O O O Si Si O Si Si Si Si O O Si O O O O Si O O O Si O O O Si Si O Si Si Si Si O O O O Si O O O Si O Si O O O O Si O O O O O O Si Si O Si O O O O O Si O O O O Si O O Hf O O O O O O O O O O O O O O Hf O Hf O Hf O O Hf O O O O O Hf Hf O Hf O O O O O Hf O Hf Hf Hf O Hf O Hf O Hf O O O O O O Hf Hf Hf O Hf O O O Hf Hf Hf O O O O Hf Hf O Gd Mg O O O O O Gd O O O O Gd O Mg Gd Gd O Gd", "tags": "1110011010111111010010010010010001010111011110111000001101001110101001011121111211222112221122121211212122222221122212121212111222121121211211121111111111111111111", "positions_angstrom": [[0.11, 5.02, 13.581], [8.742, 7.988, 14.042], [2.077, 6.528, 12.738], [1.158, 9.436, 7.326], [10.282, 9.322, 8.132], [5.807, 5.467, 12.793], [4.952, 9.742, 12.433], [3.871, 9.848, 6.64], [1.523, 4.962, 12.824], [7.702, 5.45, 6.592], [4.216, 0.089, 9.452], [3.724, 7.212, 10.612], [1.177, 6.836, 10.324], [8.636, 9.253, 13.044], [5.734, 5.647, 15.871], [8.663, 2.528, 12.72], [6.388, 6.367, 6.392], [0.862, 0.74, 11.544], [8.786, 3.986, 8.985], [4.925, 8.612, 6.47], [10.199, 4.68, 9.376], [4.45, 1.598, 8.962], [5.206, 7.167, 7.153], [8.966, 0.867, 10.637], [5.641, 7.363, 8.718], [8.546, 9.056, 5.552], [4.567, 6.517, 15.181], [4.771, 2.083, 7.448], [7.656, 3.997, 5.857], [1.136, 5.236, 9.891], [1.164, 9.407, 5.714], [3.706, 4.853, 8.048], [9.131, 0.048, 5.955], [4.739, 5.003, 9.287], [3.899, 6.18, 7.113], [8.052, 3.339, 10.3], [9.299, 10.493, 7.585], [8.044, 2.037, 11.293], [7.876, 2.265, 15.19], [3.17, 6.341, 15.98], [9.624, 7.906, 7.672], [10.165, 10.351, 10.961], [2.206, 8.931, 12.04], [9.037, 1.735, 14.119], [5.622, 9.952, 9.964], [0.422, 7.996, 5.306], [3.182, 0.343, 10.62], [5.913, 5.994, 11.267], [5.03, 6.459, 9.974], [3.931, 3.467, 7.217], [6.352, 2.299, 7.316], [4.395, 0.877, 6.405], [0.125, 0.099, 5.249], [2.744, 9.601, 5.455], [7.394, 9.252, 11.998], [2.3, 0.103, 11.905], [9.46, 7.758, 6.036], [9.915, 9.192, 12.066], [7.792, 2.586, 6.663], [8.871, 6.288, 5.816], [7.233, 5.694, 13.504], [6.619, 1.286, 11.564], [4.585, 6.255, 13.558], [8.246, 1.367, 5.673], [6.143, 10.188, 11.513], [8.867, 2.793, 7.874], [1.501, 4.446, 11.269], [2.251, 5.004, 8.747], [7.91, 5.144, 8.197], [2.3, 7.422, 11.387], [3.472, 9.816, 8.228], [0.083, 9.506, 9.67], [3.495, 2.512, 18.145], [0.58, 5.792, 16.323], [1.344, 9.527, 23.659], [4.502, 7.553, 18.433], [9.615, 7.794, 16.894], [4.65, 4.667, 18.465], [8.717, 0.159, 13.851], [6.587, 6.029, 23.661], [2.407, 9.302, 20.057], [-0.075, 2.447, 19.603], [1.659, 7.777, 21.842], [9.402, 9.532, 23.609], [9.399, 6.036, 23.616], [7.543, 2.567, 20.131], [2.941, 2.588, 16.189], [5.44, 0.779, 23.23], [4.189, 4.286, 21.649], [8.031, 6.032, 22.14], [7.657, 1.095, 18.068], [6.11, 7.895, 19.654], [4.189, 0.779, 21.644], [6.915, 4.281, 21.846], [9.446, 5.748, 17.43], [6.914, 0.78, 21.845], [2.384, 5.996, 20.023], [4.145, 6.039, 23.607], [6.629, 6.059, 20.253], [7.315, 7.63, 18.102], [5.443, 4.281, 23.233], [6.142, 0.764, 19.623], [6.913, 7.781, 21.848], [6.186, 4.231, 19.664], [1.662, 0.779, 21.842], [9.441, 0.781, 21.655], [9.401, 2.53, 23.61], [6.588, 9.531, 23.662], [1.66, 4.283, 21.836], [2.777, 9.528, 22.126], [4.146, 9.532, 23.599], [8.785, 2.704, 18.526], [3.421, 9.562, 18.214], [0.197, 0.779, 23.236], [9.44, 4.283, 21.656], [5.439, 7.78, 23.234], [5.01, 9.66, 19.654], [0.197, 4.28, 23.237], [8.368, 5.45, 15.709], [0.194, 7.778, 23.24], [-0.036, 9.49, 19.325], [1.343, 6.026, 23.66], [7.414, 9.775, 16.2], [1.344, 2.533, 23.653], [7.719, 4.41, 18.338], [1.887, 7.717, 18.066], [6.868, 4.149, 15.11], [2.78, 6.031, 22.128], [8.029, 9.531, 22.138], [4.146, 2.532, 23.598], [1.068, 4.171, 19.713], [6.588, 2.53, 23.657], [2.431, 0.817, 18.381], [7.495, 9.539, 20.017], [8.031, 2.53, 22.136], [0.911, 7.832, 19.8], [2.778, 2.532, 22.124], [5.168, 0.649, 14.786], [2.503, 2.763, 20.052], [9.442, 7.778, 21.656], [2.797, 9.342, 16.273], [3.26, 6.019, 18.103], [6.398, 0.994, 16.223], [4.189, 7.779, 21.646], [8.647, 9.438, 18.08], [9.076, 6.053, 13.849], [5.622, 3.911, 13.378], [2.458, 4.037, 13.75], [2.785, 0.762, 13.282], [5.112, 2.436, 19.495], [4.99, 0.64, 17.69], [1.156, 7.822, 15.989], [2.098, 4.213, 18.013], [5.652, 2.956, 16.111], [9.983, 3.745, 17.35], [5.149, 8.024, 15.299], [3.911, 9.538, 14.267], [10.379, 5.983, 19.285], [1.059, 0.69, 19.827], [3.981, 2.495, 14.277], [1.064, 3.7, 15.658], [-0.05, 2.045, 14.742], [7.26, 7.621, 15.814]]}, "run_times": ["melt and quench of 2 cells with the learned potential PET-MAD, 64 runs (163 atoms): 2,871 to 4,697 s each on 4 vCPUs (AMD EPYC).", "r²SCAN relaxation in VASP, 126 runs (163 atoms): 988 to 4,144 s each on 16 vCPUs (AMD EPYC, Intel Xeon).", "HSE06 single point in VASP, 4 runs (163 atoms): 1,244 to 1,640 s each on 16 vCPUs (AMD EPYC, Intel Xeon)."]}